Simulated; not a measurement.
{"material": "amorphous SiO₂/largely crystalline HfO₂ with an oxide layer of 50% La and 50% Lu, at 10.9×10¹⁴ cations/cm²", "family": "thinner and thicker dipole layers between amorphous silica and largely crystalline hafnia", "design": {"dopant": "La", "codopant": "Lu", "share": 50, "cations": 12}, "added_cations_1e14_per_cm2": {"La": 5.44, "Lu": 5.44}, "method": "Learned potentials made this structure. NEP89 quenched the two films, and PET-MAD relaxed them, and then, with every mass set to 25 u, melted the middle of the stack at 5000 K, held it at 3200 K for 4.5 ps, cooled it to 1400 K in 9 ps and then to 100 K, and relaxed it. r²SCAN at 500 eV (PAW, Γ point, dipole correction) then relaxed it for up to 12 steps, towards 0.12 eV/Å. Atoms tagged 0 stayed where the potentials put them, and those tagged 2 moved as one body. The undoped stacks' and crystalline oxides' values were calculated beforehand in the DFT code, with the same PAW files. A threshold shift is the vacuum step of a blank, which is the same stack with a layer of HfO₂, less this stack's. The blank's layer has as many cations as this one. What HSE06 adds to the blank is taken from a blank with eight. No cell was tested for whether bonds still join the silica to the hafnia.", "check_against_measurements": "At this dose the method failed its check. With La, Al and Y, mean shifts from the blank were 0.37 V off, where predicting no shift gives 0.29, though the three came out in the measured order. From the stack with no layer, which wasn't the check's zero, they were 0.20 V off. The measured values were interpolated or scaled from other doses, and the other elements and quantities are unchecked at this one. Measured with La alone, in other stacks: −55 mV for each 10¹⁴/cm² (Suarez-Segovia et al., IEEE Electron Device Letters), and −0.35 V from a cap of unknown dose (Sato et al., VLSI Symposium 2008). No measured shift was compared for Lu.", "limits": "There is no silicon channel, gate metal or fixed charge, and the layer was put at the interface by hand. The potentials have no explicit long-range electrostatics. PET-MAD's energies favour large dipoles more than r²SCAN's do, so it probably exaggerates differences between layers. The slab's free faces can set its gap. The melt's height is fixed by an assumed volume for each oxide, which the added thickness mostly repeats.", "note": "This is one small glass. Its step scatters from glass to glass by 0.6 to 1.2 V, depending on the layer, so only the mean of many is a prediction. A state's shares are as the DFT code divides it among the atoms, and another division would give other shares.", "zero_of_the_shifts": "The blank only adds HfO₂ to HfO₂, which should shift nothing, yet its vacuum step lies 0.41 ± 0.05 V from that of the stack with no layer, for an unknown cause. So the zero of these shifts is unsure by about that much, and those from the blank were mostly more negative than the measured ones.", "threshold_shift_of_all_cells_V": {"mean": -0.626, "standard_error": 0.07, "cells": 127, "mean_from_the_stack_with_no_layer": -0.213}, "r2SCAN": {"vacuum_step_hafnia_less_silica_eV": -0.765, "slab_gap_eV": 3.951, "highest_filled_state_shares": {"O": 0.95, "Si": 0.0, "Hf": 0.05, "La": 0.0, "Lu": 0.0}, "lowest_empty_state_shares": {"O": 0.37, "Si": 0.0, "Hf": 0.31, "La": 0.32, "Lu": 0.0}, "threshold_shift_V": -0.592, "largest_force_left_eV_per_angstrom": 0.103, "dopants": {"La": {"effective_coordination_number": 5.46, "oxygen_bond_angstrom": 2.434, "share_of_its_oxygens_on_Si": 0.27, "share_of_its_oxygens_on_Hf": 0.67}, "Lu": {"effective_coordination_number": 5.57, "oxygen_bond_angstrom": 2.222, "share_of_its_oxygens_on_Si": 0.54, "share_of_its_oxygens_on_Hf": 0.38}}, "Si_O_Si_bridges": 42, "oxygens_on_one_Si": 12, "O_O_bonds": 0}, "structure_from_the_learned_potentials": {"cell_angstrom": [10.5, 10.5, 31.0], "elements": "O Si O Si O O O Si Si Si Si O O O O O O O Si O O O O O O O O Si Si O O O Si Si Si Si O O O O O Si O Si Si O O Si O O O Si Si Si O O Si O O O O O O O O O O Si Si O O Si O O O O Hf O Hf O Hf O O O O O O O Hf O O O O Hf O Hf Hf Hf Hf Hf O O O O O O O O Hf Hf O O O O O O O O Hf Hf O O Hf O Hf O O Hf O Hf O Hf O O Hf O Hf O Hf Hf O Hf O O O O O O O La La O O La O O O O O O Lu O Lu Lu O La Lu O O La La Lu Lu O", "tags": "111000110111011110001100110111010010110011110001111000000001000001000001122112111111121221121221221122221211112111222112122222222112112122121122111111111111111111111111111111", "positions_angstrom": [[2.706, 3.798, 12.412], [3.284, 8.527, 13.499], [7.127, 2.267, 10.516], [8.991, 2.382, 6.55], [5.299, 9.043, 7.45], [9.316, 6.219, 5.465], [3.752, 1.695, 14.57], [0.344, 9.896, 13.807], [4.609, 7.704, 8.033], [1.804, 3.238, 11.224], [6.85, 2.23, 12.148], [1.885, 9.728, 10.05], [9.418, 9.768, 7.812], [0.205, 3.659, 11.671], [6.916, 5.532, 9.744], [1.913, 4.118, 9.853], [4.264, 5.149, 9.861], [3.86, 3.095, 8.338], [1.38, 1.75, 6.91], [6.755, 5.609, 5.457], [0.674, 0.854, 14.369], [4.94, 7.558, 9.638], [10.026, 8.776, 5.464], [5.055, 3.831, 6.198], [8.603, 5.297, 12.333], [8.907, 0.579, 10.044], [8.08, 2.36, 7.904], [5.491, 6.128, 10.262], [10.012, 5.156, 11.494], [6.97, 5.833, 14.218], [10.437, 7.407, 7.662], [8.018, 1.692, 13.178], [5.292, 5.45, 6.131], [2.692, 6.386, 6.482], [2.467, 0.642, 9.598], [8.342, 5.941, 9.09], [5.869, 6.174, 11.866], [9.614, 5.464, 9.946], [0.071, 2.704, 6.823], [8.96, 0.892, 5.846], [2.267, 1.696, 10.884], [4.63, 0.753, 13.606], [0.516, 6.298, 12.056], [9.17, 9.915, 11.148], [9.948, 10.167, 6.314], [8.339, 5.241, 7.65], [8.464, 3.611, 5.632], [7.695, 1.398, 9.246], [10.492, 10.034, 12.177], [5.783, 0.191, 14.597], [3.795, 7.79, 14.828], [4.161, 2.634, 6.816], [5.199, 0.071, 7.965], [8.218, 5.172, 6.031], [0.951, 0.298, 6.311], [2.693, 2.35, 6.144], [10.4, 7.28, 6.031], [2.547, 5.174, 7.575], [3.906, 0.121, 8.943], [9.952, 8.703, 10.22], [8.208, 7.57, 8.931], [5.4, 6.366, 7.498], [3.919, 6.022, 5.447], [6.625, 0.3, 8.672], [1.715, 1.569, 8.473], [0.014, 1.668, 16.771], [4.995, 1.237, 6.839], [9.597, 8.398, 8.662], [3.162, 4.442, 8.902], [3.12, 7.67, 7.376], [1.366, 6.71, 5.63], [6.991, 5.286, 12.699], [4.048, 2.163, 17.387], [1.818, 9.797, 25.548], [1.819, 6.299, 25.553], [8.252, 0.89, 15.797], [1.287, 2.79, 19.754], [1.817, 2.797, 25.549], [3.999, 0.409, 18.562], [0.002, 4.443, 19.594], [9.642, 0.98, 21.382], [0.35, 5.918, 21.848], [0.335, 2.775, 21.772], [5.607, 6.262, 21.894], [8.05, 10.462, 20.961], [4.224, 4.55, 23.539], [0.221, 7.533, 19.476], [9.473, 4.555, 23.538], [2.969, 8.048, 25.124], [5.429, 9.857, 21.895], [6.564, 8.068, 19.676], [9.477, 8.047, 23.539], [4.961, 7.353, 17.376], [2.966, 1.048, 25.121], [6.744, 1.05, 23.736], [0.704, 4.704, 16.873], [0.383, 9.797, 24.019], [5.634, 6.299, 24.023], [5.057, 8.015, 20.961], [8.753, 7.684, 19.515], [9.47, 1.054, 23.536], [1.498, 4.55, 23.734], [9.51, 9.801, 25.487], [9.508, 2.802, 25.489], [5.268, 4.582, 19.505], [9.511, 6.299, 25.495], [8.165, 6.849, 17.815], [3.351, 6.725, 20.794], [1.521, 6.115, 20.201], [9.415, 4.467, 21.413], [6.748, 4.551, 23.733], [8.476, 9.436, 18.231], [5.467, 1.211, 19.699], [2.634, 1.293, 19.946], [4.22, 1.049, 23.539], [7.07, 6.299, 25.552], [4.26, 9.8, 25.497], [1.838, 3.245, 17.851], [6.503, 1.228, 21.258], [8.215, 1.05, 25.121], [0.524, 10.082, 21.873], [4.26, 6.297, 25.492], [8.22, 8.048, 25.123], [1.503, 8.049, 23.733], [2.966, 4.547, 25.123], [7.067, 2.801, 25.55], [6.75, 8.048, 23.735], [5.63, 2.8, 24.023], [7.069, 9.798, 25.549], [6.555, 8.601, 17.571], [9.261, 4.533, 16.508], [5.631, 9.798, 24.024], [5.6, 10.292, 17.422], [2.101, 5.838, 18.209], [0.381, 2.8, 24.02], [5.424, 2.901, 21.922], [8.218, 4.55, 25.122], [1.495, 1.048, 23.732], [9.022, 0.882, 17.795], [0.383, 6.3, 24.023], [10.252, 1.364, 19.474], [4.472, 4.659, 21.304], [4.225, 8.055, 23.542], [4.257, 2.799, 25.491], [0.799, 6.456, 15.84], [1.638, 8.889, 13.697], [3.469, 5.244, 15.858], [3.114, 7.451, 12.317], [9.679, 9.06, 14.538], [7.483, 4.519, 18.501], [6.028, 1.954, 16.203], [1.05, 3.64, 15.195], [7.956, 9.478, 12.053], [2.83, 10.442, 21.715], [2.614, 4.19, 20.511], [5.889, 4.45, 16.784], [3.782, 9.239, 19.818], [5.437, 1.436, 12.362], [2.611, 10.251, 17.141], [8.348, 5.884, 20.447], [9.695, 2.329, 14.923], [7.662, 2.259, 18.023], [2.164, 1.656, 16.098], [7.684, 10.009, 14.137], [7.092, 8.251, 15.645], [2.243, 5.394, 13.826], [5.34, 6.235, 15.605], [3.881, 9.931, 13.013], [6.512, 3.753, 12.615], [2.608, 7.846, 17.011], [8.932, 6.813, 15.445], [1.354, 8.28, 11.386], [3.886, 4.328, 17.849], [8.194, 2.692, 21.239]]}, "structure_after_r2SCAN": {"cell_angstrom": [10.5, 10.5, 31.0], "elements": "O Si O Si O O O Si Si Si Si O O O O O O O Si O O O O O O O O Si Si O O O Si Si Si Si O O O O O Si O Si Si O O Si O O O Si Si Si O O Si O O O O O O O O O O Si Si O O Si O O O O Hf O Hf O Hf O O O O O O O Hf O O O O Hf O Hf Hf Hf Hf Hf O O O O O O O O Hf Hf O O O O O O O O Hf Hf O O Hf O Hf O O Hf O Hf O Hf O O Hf O Hf O Hf Hf O Hf O O O O O O O La La O O La O O O O O O Lu O Lu Lu O La Lu O O La La Lu Lu O", "tags": "111000110111011110001100110111010010110011110001111000000001000001000001122112111111121221121221221122221211112111222112122222222112112122121122111111111111111111111111111111", "positions_angstrom": [[2.762, 3.866, 12.316], [3.322, 8.747, 13.324], [7.13, 2.423, 10.391], [8.991, 2.382, 6.55], [5.299, 9.043, 7.45], [9.316, 6.219, 5.465], [3.712, 1.912, 14.309], [0.398, 10.146, 13.665], [4.609, 7.704, 8.033], [1.821, 3.248, 11.205], [6.851, 2.38, 12.009], [1.834, 9.738, 9.949], [9.418, 9.768, 7.812], [0.226, 3.686, 11.678], [6.916, 5.531, 9.746], [1.893, 4.11, 9.818], [4.258, 5.17, 9.852], [3.86, 3.095, 8.338], [1.38, 1.75, 6.91], [6.755, 5.609, 5.457], [0.736, 1.134, 14.118], [4.945, 7.575, 9.627], [10.026, 8.776, 5.464], [5.055, 3.831, 6.198], [8.631, 5.322, 12.279], [8.887, 0.641, 10.004], [8.08, 2.36, 7.904], [5.492, 6.15, 10.244], [10.04, 5.177, 11.451], [7.045, 6.021, 14.123], [10.437, 7.407, 7.662], [8.062, 1.821, 12.95], [5.292, 5.45, 6.131], [2.692, 6.386, 6.482], [2.469, 0.65, 9.588], [8.342, 5.941, 9.09], [5.876, 6.264, 11.836], [9.635, 5.452, 9.902], [0.071, 2.704, 6.823], [8.96, 0.892, 5.846], [2.263, 1.695, 10.877], [4.62, 0.96, 13.4], [0.521, 6.352, 11.979], [9.151, 9.981, 11.095], [9.948, 10.167, 6.314], [8.339, 5.241, 7.65], [8.464, 3.611, 5.632], [7.672, 1.434, 9.216], [10.495, 10.175, 12.054], [5.783, 0.464, 14.406], [3.877, 8.096, 14.666], [4.161, 2.634, 6.816], [5.199, 0.071, 7.965], [8.218, 5.172, 6.031], [0.951, 0.298, 6.311], [2.693, 2.35, 6.144], [10.4, 7.28, 6.031], [2.547, 5.174, 7.575], [3.906, 0.121, 8.943], [9.917, 8.737, 10.209], [8.208, 7.57, 8.931], [5.4, 6.366, 7.498], [3.919, 6.022, 5.447], [6.625, 0.3, 8.672], [1.715, 1.569, 8.473], [0.026, 1.982, 16.495], [4.995, 1.237, 6.839], [9.597, 8.398, 8.662], [3.162, 4.442, 8.902], [3.12, 7.67, 7.376], [1.366, 6.71, 5.63], [7.023, 5.391, 12.649], [4.04, 2.513, 17.087], [1.778, 10.317, 25.246], [1.779, 6.819, 25.251], [8.256, 1.223, 15.568], [1.299, 3.202, 19.51], [1.776, 3.316, 25.247], [3.994, 0.799, 18.294], [0.022, 4.876, 19.276], [9.592, 1.484, 21.09], [0.34, 6.424, 21.542], [0.311, 3.269, 21.489], [5.6, 6.756, 21.61], [8.004, 10.994, 20.643], [4.183, 5.069, 23.237], [0.279, 7.931, 19.09], [9.432, 5.075, 23.236], [2.929, 8.568, 24.822], [5.412, 10.355, 21.592], [6.623, 8.521, 19.441], [9.436, 8.567, 23.238], [4.969, 7.716, 17.203], [2.925, 1.567, 24.819], [6.704, 1.57, 23.434], [0.698, 5.032, 16.689], [0.343, 10.317, 23.717], [5.594, 6.819, 23.721], [5.089, 8.494, 20.677], [8.804, 8.075, 19.208], [9.429, 1.574, 23.234], [1.458, 5.069, 23.432], [9.469, 10.321, 25.185], [9.467, 3.322, 25.187], [5.275, 5.027, 19.248], [9.471, 6.819, 25.193], [8.156, 7.207, 17.554], [3.349, 7.17, 20.508], [1.541, 6.53, 19.913], [9.425, 4.948, 21.125], [6.708, 5.07, 23.431], [8.508, 9.795, 17.949], [5.417, 1.712, 19.412], [2.627, 1.695, 19.684], [4.179, 1.568, 23.237], [7.03, 6.818, 25.25], [4.22, 10.32, 25.195], [1.85, 3.574, 17.61], [6.455, 1.739, 20.96], [8.174, 1.569, 24.819], [0.469, 10.584, 21.577], [4.22, 6.816, 25.19], [8.179, 8.568, 24.821], [1.463, 8.568, 23.431], [2.925, 5.066, 24.821], [7.027, 3.321, 25.248], [6.71, 8.567, 23.433], [5.59, 3.32, 23.721], [7.029, 10.318, 25.248], [6.552, 8.969, 17.35], [9.264, 4.892, 16.31], [5.591, 10.318, 23.722], [5.624, 10.671, 17.215], [2.148, 6.177, 17.947], [0.34, 3.319, 23.718], [5.408, 3.413, 21.636], [8.177, 5.069, 24.82], [1.454, 1.568, 23.43], [9.038, 1.239, 17.55], [0.342, 6.82, 23.721], [10.247, 1.819, 19.198], [4.455, 5.159, 21.02], [4.185, 8.574, 23.24], [4.217, 3.318, 25.189], [0.82, 6.752, 15.619], [1.684, 9.121, 13.569], [3.543, 5.546, 15.631], [3.122, 7.61, 12.204], [9.741, 9.369, 14.458], [7.496, 4.855, 18.288], [6.05, 2.319, 15.948], [1.04, 3.95, 14.99], [7.959, 9.513, 12.005], [2.792, 10.832, 21.442], [2.613, 4.619, 20.252], [5.923, 4.767, 16.568], [3.782, 9.653, 19.546], [5.427, 1.609, 12.141], [2.606, 10.595, 16.904], [8.351, 6.319, 20.158], [9.73, 2.598, 14.635], [7.66, 2.588, 17.774], [2.177, 1.986, 15.857], [7.689, 10.237, 14.033], [7.065, 8.543, 15.422], [2.333, 5.549, 13.668], [5.404, 6.593, 15.441], [3.922, 10.121, 12.777], [6.508, 3.868, 12.599], [2.605, 8.2, 16.791], [8.969, 7.094, 15.264], [1.312, 8.351, 11.346], [3.906, 4.663, 17.615], [8.17, 3.221, 20.898]]}, "run_times": ["melt and quench of 2 cells with the learned potential PET-MAD, 64 runs (174 atoms): 2,757 to 5,370 s each on 4 vCPUs (AMD EPYC, Intel Xeon).", "r²SCAN relaxation, 128 runs (174 atoms): 119 to 1,285 s each on 16 vCPUs (AMD EPYC, Intel Xeon).", "HSE06 single point, 3 runs (174 atoms): 583 to 1,109 s each on 16 vCPUs (AMD EPYC, Intel Xeon)."]}